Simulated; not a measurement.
{"formula": "LaIrC2", "space_group": "Amm2", "property": "relaxed structure and formation energy", "method": {"name": "r²SCAN", "program": "dft", "known_error": "On alloys and other crystals with few anions or none in our tests, it missed measured formation enthalpies by 0.05 eV per atom and volumes by 1.5% on average. Its competing phases and elements may have used any of our builds. Put on one zero, their energies agreed within 0.13 meV per atom in nine of ten, but about one magnetic run in fifty ended in another state."}, "notes": ["The values with spin–orbit coupling rest on a further run, with no atom moved. All the others leave it out.", "The hull is built from a list of measured and predicted phases of these elements, in the same method. Most of those were relaxed by a learned potential and then loosely by DFT, which in a few left the potential's cell as it was.", "In our tests the cohesive energies of 22 transition metals missed by 0.4 eV per atom on average, and a compound carries its elements' errors in proportion.", "The states at the Fermi level are averaged over about 0.1 eV.", "The formation energy is relative to double hcp La, fcc Ir and graphite."], "structure": {"cell": {"a": 3.924, "b": 4.663, "c": 6.646}, "sites": [["La", "2a", 0, 0, 0], ["Ir", "2b", 0.5, 0, 0.381], ["C", "4e", 0.5, 0.1465, 0.6849]], "relaxed_in": "r²SCAN", "before_relaxation": {"source": "a guess, made by putting other elements into a structure that a learned potential had relaxed, and scaling its cell", "space_group": "Amm2", "cell": {"a": 4.206, "b": 4.64, "c": 6.235}, "sites": [["La", "2a", 0, 0, 0], ["Ir", "2b", 0.5, 0, 0.3853], ["C", "4e", 0.5, 0.15, 0.6916]]}}, "values": {"formation_energy_eV_per_atom": -0.385, "energy_above_hull_meV_per_atom": 46, "cohesive_energy_eV_per_atom": 6.96, "band_gap_eV": 0.0, "states_at_fermi_level_per_eV_per_atom": 0.17, "unenhanced_sommerfeld_coefficient_mJ_per_K2_per_mol_of_atoms": 0.39, "density_g_per_cm3": 9.7, "volume_Å3_per_atom": 15.2, "magnetic_order": "none", "formation_energy_with_spin_orbit_eV_per_atom": -0.379, "band_gap_with_spin_orbit_eV": 0.0, "states_at_fermi_level_with_spin_orbit_per_eV_per_atom": 0.15, "dimensions_of_bonding": 3, "is_polar": true, "nearest_neighbours_Å": {"C–C": 1.37, "Ir–C": 2.1, "La–C": 2.84}, "neighbours": {"La": "8 C (4 at 2.84 and 4 at 2.95 Å) and 6 Ir (4 at 3.15 and 2 at 3.20 Å)", "Ir": "4 C (2 at 2.10 and 2 at 2.13 Å) and 6 La (4 at 3.15 and 2 at 3.20 Å)", "C": "1 C at 1.37 Å, 2 Ir at 2.10 and 2.13 Å and 4 La (2 at 2.84 and 2 at 2.95 Å)"}, "shortest_distances_of_other_pairs_Å": {"La–La": 3.92, "Ir–Ir": 3.92}, "lowest_mixture_of_other_formulas": [{"formula": "LaC4", "space_group": "C2/m", "share_of_atoms": 0.625, "formation_energy_eV_per_atom": -0.221, "structure_is_from": "our own calculations"}, {"formula": "LaIr2", "space_group": "Fd-3m", "share_of_atoms": 0.375, "formation_energy_eV_per_atom": -0.781, "structure_is_from": "the Materials Project"}], "energy_above_that_mixture_meV_per_atom": 46}, "notes_on_the_results": {"notes": ["DFT reaches this structure both by itself and after a learned potential has taken the relaxation's first steps. No distortion of lower symmetry was looked for, except any that an order of spins or orbitals brings, so the crystal may be unstable against one.", "Through its 8 C, La shares faces with 2 La, edges with 4 La and 8 Ir, and corners with 8 La. Through its 4 C, Ir shares edges with 8 La, and corners with 4 Ir (Ir–C–Ir 147°).", "Another structure of this formula, one built by analogy with a form of LaCoC₂, in space group Cc, lies 33 meV per atom below the crystal. That structure has a formation energy of −0.419 eV per atom and 15.2 Å³ per atom, and is listed with 8 atoms in its primitive cell. On its own mesh of k-points, that structure's gap is zero in r²SCAN.", "No lower state came from starting with parallel spins.", "It has no gap, as the valence and conduction bands overlap, by at least 0.43 eV.", "With spin–orbit coupling it has no gap, as the valence and conduction bands overlap by at least 0.36 eV. Without it there is none, as they overlap by at least 0.43 eV. The two overlaps come from different k-points, so a change in them needn't all be the coupling's."]}, "run_times": {"relaxation_and_ground_state": ["The learned potential PET-MAD, first guess at the structure, which DFT may not use (4 atoms): 17 s on 4 vCPUs (AMD EPYC).", "r²SCAN single point, 5 runs (4 atoms): from 6 s (576 k-points, light settings) to 17 s (576 k-points, spin-polarised, light settings) on 4 vCPUs (Intel Xeon), summing to 51 s.", "r²SCAN relaxation, 3 runs (4 atoms): from 6 s (240 k-points, 2 steps) to 22 s (576 k-points, 6 steps) on 4 vCPUs (Intel Xeon), summing to 38 s.", "r²SCAN relaxation (4 atoms, 3,584 k-points, 4 steps): 21 s on 16 vCPUs (Intel Xeon).", "r²SCAN single point with band energies, 3 runs (4 atoms, 672 k-points): from 11 s (bands at 10 k-points) to 14 s (bands at 21 k-points) on 4 vCPUs, summing to 39 s.", "r²SCAN single point with band energies (4 atoms, 672 k-points, bands at 1,873 k-points): 12 s on 16 vCPUs (Intel Xeon).", "r²SCAN single point with density of states (4 atoms, 2,430 k-points): 41 s on 4 vCPUs (Intel Xeon).", "r²SCAN+SOC single point with density of states (4 atoms, 2,430 k-points): 41 s on 16 vCPUs (Intel Xeon).", "r²SCAN+SOC single point with band energies (4 atoms, 2,430 k-points, bands at 14 k-points): 42 s on 16 vCPUs (Intel Xeon).", "Together these used 43 vCPU-minutes."]}}